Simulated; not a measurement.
{"material": "amorphous Si₁O₁.₄₅N₀.₃₆ on GaN", "family": "amorphous insulators on GaN and silicon carbide", "design": {"channel": "GaN", "host": "Si", "guest": null, "share": 0.3, "nitrogen": 0.2}, "what": "one periodic stack of amorphous Si₁O₁.₄₅N₀.₃₆ and GaN(0001), with two interfaces", "formula": "Ga120H18N138O72Si45", "method": "Quenched from the melt with the learned potential PET-MAD, and partly relaxed in r²SCAN with the channel's inner planes held. The barriers use this stack's line-up, HSE06 edges for the channel, and dielectric-dependent PBE0 edges for the vibrating glass. The channel is two mirrored halves, whose backs are capped with hydrogen and face each other across a gap.", "check_against_measurements": {"summary": "Barriers for holes were compared with 18 photoemission values from three groups, mostly of simple oxides on GaN. A change of insulator within one group's values was 0.63 eV off, against 1.03 eV for predicting no change, but among the metal oxides alone it was hardly better than predicting no change. Barriers for electrons failed the same check (1.6 eV off, no better than no change), and oxynitrides, the interface's own dipole and the other properties are unchecked.", "properties": {"barrier for holes": {"bar": "missed, with an error in a change of 0.63 eV, where 0.5 was allowed and predicting no change gives 1.03", "least_change_taken_as_resolved": "0.65 eV"}}, "failed": {"barrier for electrons": "an error in a change of 1.63 eV, against a bar of 0.50 and 1.60 for predicting no change"}}, "known_limit": "Against 12 measured cases on GaN and SiC, ten of this method's conduction edges were within about 0.8 eV, as often high as low. MgO's was about 3 eV too low, and that of an oxide of Al and Ti 1.5 eV too high. So a change in the barrier for electrons between insulators was no better than predicting none.", "caveats": ["By our own rule, a cell is partly crystallised if its cations' strongest Bragg peak is over half a perfect crystal's. Glassy ones have 0.15 to 0.4 of it, and some lie between.", "The hybrid's gaps of these glasses can miss those of real films by about 2 eV either way. Silica's is 9.9 eV against a measured 8.9 (Afanas'ev and Stesmans, 2000), and MgO's barriers on GaN are 2.3 eV for holes and 0.1 for electrons, against a measured 1.2 and 2.8 (Supardan and colleagues, 2019)."], "against_photoemission": "This very pair wasn't compared. In the check's SiO₂ on GaN, the barrier for holes is within 0.1 eV of the median of 2 series of measurements (whose values span 1.2 eV). Nitrogen moves the valence edge, and this design may miss by another amount.", "quench_ps": 13.8, "partly_crystallised": false, "strongest_bragg_peak_of_the_cations": 0.169, "barriers_ev": {"electrons": 3.325, "holes": 0.918}, "r2scan_gap_at_one_k_point_ev": 1.339, "largest_force_left_ev_angstrom": 0.057, "structure_from_learned_potential": {"lattice_angstrom": [[9.567, 5.524, 0.0], [-9.567, 5.524, 0.0], [0.0, 0.0, 47.109]], "sites_fractional": [["Ga", 0.0054, 0.5057, 0.5943], ["Ga", 0.1688, 0.8433, 0.5916], ["Ga", 0.9913, 0.0125, 0.5977], ["Ga", 0.1747, 0.3355, 0.5957], ["Ga", 0.3371, 0.6783, 0.5923], ["Ga", 0.3296, 0.1665, 0.5943], ["Ga", 0.4907, 0.4939, 0.5975], ["Ga", 0.6595, 0.8257, 0.5931], ["Ga", 0.5206, 0.0109, 0.5977], ["Ga", 0.6778, 0.3345, 0.595], ["Ga", 0.8362, 0.6741, 0.5982], ["Ga", 0.8464, 0.1595, 0.597], ["N", 0.1695, 0.6761, 0.5802], ["N", 0.3456, 0.0077, 0.5836], ["N", 0.1668, 0.1676, 0.5811], ["N", 0.335, 0.5099, 0.5816], ["N", 0.4999, 0.8415, 0.5801], ["N", 0.5032, 0.3322, 0.5843], ["N", 0.6622, 0.6565, 0.583], ["N", 0.8229, 0.9876, 0.5794], ["N", 0.6808, 0.1695, 0.5812], ["N", 0.8388, 0.5087, 0.5829], ["N", 0.001, 0.8453, 0.5831], ["N", 0.007, 0.3381, 0.5829], ["Ga", 0.167, 0.6673, 0.5393], ["Ga", 0.3368, 0.0017, 0.5406], ["Ga", 0.1656, 0.166, 0.5401], ["Ga", 0.3337, 0.5011, 0.5402], ["Ga", 0.5006, 0.8354, 0.5396], ["Ga", 0.5011, 0.3339, 0.5411], ["Ga", 0.6663, 0.6649, 0.5411], ["Ga", 0.8322, 0.9989, 0.5396], ["Ga", 0.6686, 0.1659, 0.5405], ["Ga", 0.8341, 0.5019, 0.5409], ["Ga", 0.9985, 0.8353, 0.541], ["Ga", 0.0004, 0.3332, 0.5409], ["N", 0.0, 0.5, 0.5269], ["N", 0.1667, 0.8333, 0.5269], ["N", 0.0, 0.0, 0.5269], ["N", 0.1667, 0.3333, 0.5269], ["N", 0.3333, 0.6667, 0.5269], ["N", 0.3333, 0.1667, 0.5269], ["N", 0.5, 0.5, 0.5269], ["N", 0.6667, 0.8333, 0.5269], ["N", 0.5, 0.0, 0.5269], ["N", 0.6667, 0.3333, 0.5269], ["N", 0.8333, 0.6667, 0.5269], ["N", 0.8333, 0.1667, 0.5269], ["Ga", 0.0, 0.5, 0.4853], ["Ga", 0.1667, 0.8333, 0.4853], ["Ga", 0.0, 0.0, 0.4853], ["Ga", 0.1667, 0.3333, 0.4853], ["Ga", 0.3333, 0.6667, 0.4853], ["Ga", 0.3333, 0.1667, 0.4853], ["Ga", 0.5, 0.5, 0.4853], ["Ga", 0.6667, 0.8333, 0.4853], ["Ga", 0.5, 0.0, 0.4853], ["Ga", 0.6667, 0.3333, 0.4853], ["Ga", 0.8333, 0.6667, 0.4853], ["Ga", 0.8333, 0.1667, 0.4853], ["N", 0.1667, 0.6667, 0.4717], ["N", 0.3333, 1.0, 0.4717], ["N", 0.1667, 0.1667, 0.4717], ["N", 0.3333, 0.5, 0.4717], ["N", 0.5, 0.8333, 0.4717], ["N", 0.5, 0.3333, 0.4717], ["N", 0.6667, 0.6667, 0.4717], ["N", 0.8333, 1.0, 0.4717], ["N", 0.6667, 0.1667, 0.4717], ["N", 0.8333, 0.5, 0.4717], ["N", 0.0, 0.8333, 0.4717], ["N", 1.0, 0.3333, 0.4717], ["Ga", 0.1667, 0.6667, 0.4302], ["Ga", 0.3333, 1.0, 0.4302], ["Ga", 0.1667, 0.1667, 0.4302], ["Ga", 0.3333, 0.5, 0.4302], ["Ga", 0.5, 0.8333, 0.4302], ["Ga", 0.5, 0.3333, 0.4302], ["Ga", 0.6667, 0.6667, 0.4302], ["Ga", 0.8333, 1.0, 0.4302], ["Ga", 0.6667, 0.1667, 0.4302], ["Ga", 0.8333, 0.5, 0.4302], ["Ga", 0.0, 0.8333, 0.4302], ["Ga", 1.0, 0.3333, 0.4302], ["N", 0.0, 0.5, 0.4166], ["N", 0.1667, 0.8333, 0.4166], ["N", 0.0, 0.0, 0.4166], ["N", 0.1667, 0.3333, 0.4166], ["N", 0.3333, 0.6667, 0.4166], ["N", 0.3333, 0.1667, 0.4166], ["N", 0.5, 0.5, 0.4166], ["N", 0.6667, 0.8333, 0.4166], ["N", 0.5, 0.0, 0.4166], ["N", 0.6667, 0.3333, 0.4166], ["N", 0.8333, 0.6667, 0.4166], ["N", 0.8333, 0.1667, 0.4166], ["Ga", 0.0, 0.5, 0.3751], ["Ga", 0.1667, 0.8333, 0.3751], ["Ga", 0.0, 0.0, 0.3751], ["Ga", 0.1667, 0.3333, 0.3751], ["Ga", 0.3333, 0.6667, 0.3751], ["Ga", 0.3333, 0.1667, 0.3751], ["Ga", 0.5, 0.5, 0.3751], ["Ga", 0.6667, 0.8333, 0.3751], ["Ga", 0.5, 0.0, 0.3751], ["Ga", 0.6667, 0.3333, 0.3751], ["Ga", 0.8333, 0.6667, 0.3751], ["Ga", 0.8333, 0.1667, 0.3751], ["N", 0.1667, 0.6667, 0.3615], ["N", 0.3333, 1.0, 0.3615], ["N", 0.1667, 0.1667, 0.3615], ["N", 0.3333, 0.5, 0.3615], ["N", 0.5, 0.8333, 0.3615], ["N", 0.5, 0.3333, 0.3615], ["N", 0.6667, 0.6667, 0.3615], ["N", 0.8333, 1.0, 0.3615], ["N", 0.6667, 0.1667, 0.3615], ["N", 0.8333, 0.5, 0.3615], ["N", 0.0, 0.8333, 0.3615], ["N", 1.0, 0.3333, 0.3615], ["H", 0.3333, 1.0, 0.3398], ["H", 0.1667, 0.1667, 0.3398], ["H", 0.3333, 0.5, 0.3398], ["H", 0.5, 0.8333, 0.3398], ["H", 0.6667, 0.6667, 0.3398], ["H", 0.6667, 0.1667, 0.3398], ["H", 0.8333, 0.5, 0.3398], ["H", 0.0, 0.8333, 0.3398], ["H", 1.0, 0.3333, 0.3398], ["Ga", 0.9966, 0.4983, 0.9998], ["Ga", 0.1635, 0.8227, 0.9998], ["Ga", 0.9957, 0.994, 0.0064], ["Ga", 0.1766, 0.3351, 0.0005], ["Ga", 0.3355, 0.6716, 0.002], ["Ga", 0.32, 0.1448, 0.9944], ["Ga", 0.4952, 0.4902, 0.0048], ["Ga", 0.6645, 0.829, 0.0004], ["Ga", 0.503, 0.0024, 0.0026], ["Ga", 0.6594, 0.3219, 0.9969], ["Ga", 0.8297, 0.6614, 0.9978], ["Ga", 0.833, 0.1685, 0.0021], ["N", 0.1624, 0.6579, 0.015], ["N", 0.3261, 0.9893, 0.0139], ["N", 0.1653, 0.1605, 0.0127], ["N", 0.3368, 0.5047, 0.0149], ["N", 0.5048, 0.8364, 0.0148], ["N", 0.4873, 0.3176, 0.0115], ["N", 0.663, 0.6597, 0.0135], ["N", 0.8315, 0.9987, 0.014], ["N", 0.6702, 0.1704, 0.016], ["N", 0.8294, 0.4954, 0.0121], ["N", 0.9961, 0.8276, 0.0135], ["N", 0.0082, 0.3359, 0.0126], ["Ga", 0.1657, 0.6654, 0.0556], ["Ga", 0.3319, 0.9988, 0.0548], ["Ga", 0.1688, 0.167, 0.0551], ["Ga", 0.3336, 0.5013, 0.0561], ["Ga", 0.5009, 0.8343, 0.0557], ["Ga", 0.4985, 0.329, 0.0543], ["Ga", 0.6673, 0.6664, 0.0553], ["Ga", 0.832, 0.0001, 0.056], ["Ga", 0.667, 0.1681, 0.0561], ["Ga", 0.8325, 0.499, 0.0541], ["Ga", 0.9997, 0.8308, 0.0554], ["Ga", 0.0017, 0.3349, 0.0548], ["N", 0.0, 0.5, 0.0687], ["N", 0.1667, 0.8333, 0.0687], ["N", 0.0, 0.0, 0.0687], ["N", 0.1667, 0.3333, 0.0687], ["N", 0.3333, 0.6667, 0.0687], ["N", 0.3333, 0.1667, 0.0687], ["N", 0.5, 0.5, 0.0687], ["N", 0.6667, 0.8333, 0.0687], ["N", 0.5, 0.0, 0.0687], ["N", 0.6667, 0.3333, 0.0687], ["N", 0.8333, 0.6667, 0.0687], ["N", 0.8333, 0.1667, 0.0687], ["Ga", 0.0, 0.5, 0.1103], ["Ga", 0.1667, 0.8333, 0.1103], ["Ga", 0.0, 0.0, 0.1103], ["Ga", 0.1667, 0.3333, 0.1103], ["Ga", 0.3333, 0.6667, 0.1103], ["Ga", 0.3333, 0.1667, 0.1103], ["Ga", 0.5, 0.5, 0.1103], ["Ga", 0.6667, 0.8333, 0.1103], ["Ga", 0.5, 0.0, 0.1103], ["Ga", 0.6667, 0.3333, 0.1103], ["Ga", 0.8333, 0.6667, 0.1103], ["Ga", 0.8333, 0.1667, 0.1103], ["N", 0.1667, 0.6667, 0.1239], ["N", 0.3333, 1.0, 0.1239], ["N", 0.1667, 0.1667, 0.1239], ["N", 0.3333, 0.5, 0.1239], ["N", 0.5, 0.8333, 0.1239], ["N", 0.5, 0.3333, 0.1239], ["N", 0.6667, 0.6667, 0.1239], ["N", 0.8333, 1.0, 0.1239], ["N", 0.6667, 0.1667, 0.1239], ["N", 0.8333, 0.5, 0.1239], ["N", 0.0, 0.8333, 0.1239], ["N", 1.0, 0.3333, 0.1239], ["Ga", 0.1667, 0.6667, 0.1654], ["Ga", 0.3333, 1.0, 0.1654], ["Ga", 0.1667, 0.1667, 0.1654], ["Ga", 0.3333, 0.5, 0.1654], ["Ga", 0.5, 0.8333, 0.1654], ["Ga", 0.5, 0.3333, 0.1654], ["Ga", 0.6667, 0.6667, 0.1654], ["Ga", 0.8333, 1.0, 0.1654], ["Ga", 0.6667, 0.1667, 0.1654], ["Ga", 0.8333, 0.5, 0.1654], ["Ga", 0.0, 0.8333, 0.1654], ["Ga", 1.0, 0.3333, 0.1654], ["N", 0.0, 0.5, 0.179], ["N", 0.1667, 0.8333, 0.179], ["N", 0.0, 0.0, 0.179], ["N", 0.1667, 0.3333, 0.179], ["N", 0.3333, 0.6667, 0.179], ["N", 0.3333, 0.1667, 0.179], ["N", 0.5, 0.5, 0.179], ["N", 0.6667, 0.8333, 0.179], ["N", 0.5, 0.0, 0.179], ["N", 0.6667, 0.3333, 0.179], ["N", 0.8333, 0.6667, 0.179], ["N", 0.8333, 0.1667, 0.179], ["Ga", 0.0, 0.5, 0.2205], ["Ga", 0.1667, 0.8333, 0.2205], ["Ga", 0.0, 0.0, 0.2205], ["Ga", 0.1667, 0.3333, 0.2205], ["Ga", 0.3333, 0.6667, 0.2205], ["Ga", 0.3333, 0.1667, 0.2205], ["Ga", 0.5, 0.5, 0.2205], ["Ga", 0.6667, 0.8333, 0.2205], ["Ga", 0.5, 0.0, 0.2205], ["Ga", 0.6667, 0.3333, 0.2205], ["Ga", 0.8333, 0.6667, 0.2205], ["Ga", 0.8333, 0.1667, 0.2205], ["N", 0.1667, 0.6667, 0.2341], ["N", 0.3333, 1.0, 0.2341], ["N", 0.1667, 0.1667, 0.2341], ["N", 0.3333, 0.5, 0.2341], ["N", 0.5, 0.8333, 0.2341], ["N", 0.5, 0.3333, 0.2341], ["N", 0.6667, 0.6667, 0.2341], ["N", 0.8333, 1.0, 0.2341], ["N", 0.6667, 0.1667, 0.2341], ["N", 0.8333, 0.5, 0.2341], ["N", 0.0, 0.8333, 0.2341], ["N", 1.0, 0.3333, 0.2341], ["H", 0.3333, 1.0, 0.2558], ["H", 0.1667, 0.1667, 0.2558], ["H", 0.3333, 0.5, 0.2558], ["H", 0.5, 0.8333, 0.2558], ["H", 0.6667, 0.6667, 0.2558], ["H", 0.6667, 0.1667, 0.2558], ["H", 0.8333, 0.5, 0.2558], ["H", 0.0, 0.8333, 0.2558], ["H", 1.0, 0.3333, 0.2558], ["O", 0.4249, 0.0584, 0.8673], ["O", 0.2463, 0.1133, 0.6369], ["O", 0.9594, 0.4795, 0.9539], ["O", 0.8246, 0.2028, 0.9652], ["Si", 0.535, 0.5072, 0.7368], ["Si", 0.2023, 0.3293, 0.9355], ["Si", 0.3706, 0.5475, 0.8536], ["Si", 0.2741, 0.2678, 0.6532], ["O", 0.9815, 0.5144, 0.8282], ["N", 0.6387, 0.5089, 0.6596], ["N", 0.1078, 0.7417, 0.7292], ["Si", 0.1028, 0.6866, 0.8293], ["Si", 0.0501, 0.7777, 0.694], ["N", 0.6294, 0.6761, 0.7231], ["O", 0.1537, 0.1769, 0.9236], ["O", 0.8827, 0.9093, 0.7321], ["Si", 0.5108, 0.837, 0.6465], ["Si", 0.6884, 0.7162, 0.8747], ["O", 0.4097, 0.2804, 0.8762], ["N", 0.2794, 0.0612, 0.9561], ["O", 0.5037, 0.2039, 0.9223], ["O", 0.8046, 0.6953, 0.8563], ["O", 0.1788, 0.8432, 0.6331], ["O", 0.2128, 0.0108, 0.8991], ["O", 0.6871, 0.8415, 0.9628], ["Si", 0.5751, 0.3842, 0.7916], ["O", 0.8458, 0.654, 0.7485], ["O", 0.9606, 0.6797, 0.9179], ["N", 0.4877, 0.7159, 0.922], ["O", 0.5142, 0.8525, 0.7979], ["Si", 0.1415, 0.6053, 0.8837], ["O", 0.6902, 0.8468, 0.8581], ["O", 0.2842, 0.3836, 0.8447], ["O", 0.3547, 0.8106, 0.7228], ["N", 0.8203, 0.2548, 0.9103], ["O", 0.5743, 0.4989, 0.7699], ["O", 0.4893, 0.7776, 0.6792], ["N", 0.953, 0.1201, 0.6258], ["O", 0.3916, 0.2877, 0.676], ["Si", 0.8779, 0.7548, 0.9311], ["O", 0.3701, 0.0034, 0.6692], ["O", 0.9304, 0.9514, 0.8333], ["Si", 0.8109, 0.7401, 0.7246], ["O", 0.1115, 0.3744, 0.758], ["N", 0.4111, 0.0645, 0.7276], ["O", 0.8419, 0.214, 0.6638], ["O", 0.9759, 0.4837, 0.8845], ["Si", 0.5673, 0.3786, 0.6818], ["O", 0.0644, 0.3394, 0.938], ["N", 0.1909, 0.6558, 0.9182], ["O", 0.8103, 0.681, 0.9606], ["O", 0.0968, 0.7431, 0.9654], ["Si", 0.5844, 0.1288, 0.8572], ["O", 0.4818, 0.3568, 0.82], ["O", 0.7411, 0.9871, 0.9189], ["O", 0.145, 0.7223, 0.8628], ["Si", 0.6208, 0.7889, 0.6979], ["O", 0.064, 0.552, 0.6312], ["N", 0.6069, 0.2355, 0.6811], ["N", 0.0402, 0.787, 0.8186], ["O", 0.5743, 0.0991, 0.8237], ["O", 0.7349, 0.4346, 0.801], ["Si", 0.2604, 0.4983, 0.7471], ["O", 0.2709, 0.3536, 0.9668], ["O", 0.5298, 0.4707, 0.9283], ["O", 0.1374, 0.2668, 0.6653], ["Si", 0.7701, 0.6716, 0.6642], ["Si", 0.8914, 0.4572, 0.7996], ["Si", 0.9624, 0.1657, 0.6605], ["O", 0.5695, 0.4089, 0.7163], ["Si", 0.3584, 0.2916, 0.8436], ["O", 0.5024, 0.2417, 0.7738], ["O", 0.7185, 0.3059, 0.6306], ["O", 0.0005, 0.9185, 0.9369], ["Si", 0.4704, 0.0896, 0.764], ["Si", 0.1759, 0.6951, 0.6449], ["N", 0.5146, 0.5846, 0.8752], ["Si", 0.4647, 0.5533, 0.9107], ["Si", 0.9311, 0.8078, 0.8363], ["N", 0.5821, 0.0137, 0.6383], ["O", 0.5297, 0.0893, 0.9687], ["O", 0.5794, 0.7645, 0.6281], ["O", 0.9291, 0.4475, 0.7345], ["O", 0.66, 0.3835, 0.9613], ["O", 0.4052, 0.9201, 0.9269], ["N", 0.1129, 0.9395, 0.6834], ["Si", 0.3587, 0.7547, 0.9326], ["Si", 0.2191, 0.9756, 0.6572], ["O", 0.3389, 0.7236, 0.9659], ["N", 0.7455, 0.7517, 0.9101], ["Si", 0.6023, 0.3723, 0.9297], ["Si", 0.8103, 0.3754, 0.889], ["Si", 0.2137, 0.683, 0.71], ["O", 0.9335, 0.0756, 0.6893], ["O", 0.3334, 0.6207, 0.7705], ["Si", 0.8518, 0.0314, 0.7191], ["O", 0.2473, 0.1216, 0.8433], ["Si", 0.6193, 0.0169, 0.8013], ["Si", 0.4278, 0.0631, 0.9425], ["O", 0.3377, 0.736, 0.6345], ["O", 0.3679, 0.4497, 0.7366], ["Si", 0.2894, 0.8922, 0.7417], ["O", 0.6157, 0.085, 0.7708], ["O", 0.3259, 0.3713, 0.6256], ["N", 0.3259, 0.9423, 0.7747], ["N", 0.1434, 0.6964, 0.6794], ["Si", 0.9102, 0.3134, 0.9415], ["O", 0.2993, 0.4455, 0.9129], ["O", 0.2144, 0.5436, 0.7175], ["O", 0.8812, 0.1056, 0.8692], ["Si", 0.1605, 0.038, 0.9301], ["Si", 0.9474, 0.3244, 0.7525], ["Si", 0.9613, 0.6036, 0.7469], ["O", 0.865, 0.7273, 0.6356], ["Si", 0.3148, 0.1071, 0.874], ["Si", 0.6876, 0.1876, 0.6536], ["O", 0.2396, 0.704, 0.8131], ["Si", 0.8136, 0.9899, 0.8437], ["O", 0.2556, 0.5721, 0.8696], ["O", 0.8818, 0.3201, 0.7839], ["O", 0.8841, 0.1703, 0.7377], ["Si", 0.4622, 0.1026, 0.6947], ["Si", 0.3739, 0.7043, 0.8009], ["N", 0.8729, 0.6921, 0.695], ["O", 0.7279, 0.4394, 0.9063], ["Si", 0.6624, 0.827, 0.9295], ["O", 0.7083, 0.2926, 0.862], ["O", 0.6841, 0.9431, 0.7126], ["O", 0.4232, 0.6285, 0.8239], ["O", 0.6322, 0.0399, 0.8762], ["O", 0.7273, 0.7914, 0.6737], ["O", 0.9948, 0.5885, 0.779], ["Si", 0.0558, 0.6425, 0.9387], ["O", 0.7635, 0.0346, 0.8151], ["Si", 0.7741, 0.0985, 0.8945]]}, "structure_after_r2scan": {"lattice_angstrom": [[9.567, 5.524, 0.0], [-9.567, 5.524, 0.0], [0.0, 0.0, 47.109]], "sites_fractional": [["Ga", 0.0047, 0.5035, 0.5944], ["Ga", 0.168, 0.8416, 0.5917], ["Ga", 0.9908, 0.0123, 0.598], ["Ga", 0.1751, 0.3353, 0.5958], ["Ga", 0.3373, 0.6775, 0.5925], ["Ga", 0.3288, 0.1655, 0.5945], ["Ga", 0.4926, 0.4938, 0.5985], ["Ga", 0.6598, 0.8254, 0.5932], ["Ga", 0.5204, 0.0099, 0.5977], ["Ga", 0.6784, 0.3334, 0.5956], ["Ga", 0.8362, 0.6735, 0.5979], ["Ga", 0.8457, 0.1593, 0.5975], ["N", 0.1695, 0.6751, 0.5802], ["N", 0.3444, 0.0066, 0.5836], ["N", 0.1668, 0.1672, 0.5812], ["N", 0.3366, 0.5093, 0.5819], ["N", 0.4999, 0.8407, 0.5801], ["N", 0.5035, 0.3314, 0.5847], ["N", 0.6626, 0.6565, 0.5829], ["N", 0.823, 0.9881, 0.5795], ["N", 0.6799, 0.1685, 0.5812], ["N", 0.8387, 0.5077, 0.5829], ["N", 0.0013, 0.8451, 0.583], ["N", 0.0069, 0.3366, 0.5829], ["Ga", 0.167, 0.6673, 0.5394], ["Ga", 0.3368, 0.0016, 0.5408], ["Ga", 0.1655, 0.166, 0.5402], ["Ga", 0.334, 0.5011, 0.5404], ["Ga", 0.5006, 0.8354, 0.5397], ["Ga", 0.5012, 0.3338, 0.5414], ["Ga", 0.6661, 0.6647, 0.5412], ["Ga", 0.8321, 0.9989, 0.5397], ["Ga", 0.6685, 0.1658, 0.5407], ["Ga", 0.834, 0.5017, 0.5411], ["Ga", 0.9985, 0.8355, 0.5412], ["Ga", 0.0003, 0.3329, 0.5411], ["N", 0.0, 0.5, 0.5269], ["N", 0.1667, 0.8333, 0.5269], ["N", 0.0, 0.0, 0.5269], ["N", 0.1667, 0.3333, 0.5269], ["N", 0.3333, 0.6667, 0.5269], ["N", 0.3333, 0.1667, 0.5269], ["N", 0.5, 0.5, 0.5269], ["N", 0.6667, 0.8333, 0.5269], ["N", 0.5, 0.0, 0.5269], ["N", 0.6667, 0.3333, 0.5269], ["N", 0.8333, 0.6667, 0.5269], ["N", 0.8333, 0.1667, 0.5269], ["Ga", 0.0, 0.5, 0.4853], ["Ga", 0.1667, 0.8333, 0.4853], ["Ga", 0.0, 0.0, 0.4853], ["Ga", 0.1667, 0.3333, 0.4853], ["Ga", 0.3333, 0.6667, 0.4853], ["Ga", 0.3333, 0.1667, 0.4853], ["Ga", 0.5, 0.5, 0.4853], ["Ga", 0.6667, 0.8333, 0.4853], ["Ga", 0.5, 0.0, 0.4853], ["Ga", 0.6667, 0.3333, 0.4853], ["Ga", 0.8333, 0.6667, 0.4853], ["Ga", 0.8333, 0.1667, 0.4853], ["N", 0.1667, 0.6667, 0.4717], ["N", 0.3333, 1.0, 0.4717], ["N", 0.1667, 0.1667, 0.4717], ["N", 0.3333, 0.5, 0.4717], ["N", 0.5, 0.8333, 0.4717], ["N", 0.5, 0.3333, 0.4717], ["N", 0.6667, 0.6667, 0.4717], ["N", 0.8333, 1.0, 0.4717], ["N", 0.6667, 0.1667, 0.4717], ["N", 0.8333, 0.5, 0.4717], ["N", 0.0, 0.8333, 0.4717], ["N", 1.0, 0.3333, 0.4717], ["Ga", 0.1667, 0.6667, 0.4302], ["Ga", 0.3333, 1.0, 0.4302], ["Ga", 0.1667, 0.1667, 0.4302], ["Ga", 0.3333, 0.5, 0.4302], ["Ga", 0.5, 0.8333, 0.4302], ["Ga", 0.5, 0.3333, 0.4302], ["Ga", 0.6667, 0.6667, 0.4302], ["Ga", 0.8333, 1.0, 0.4302], ["Ga", 0.6667, 0.1667, 0.4302], ["Ga", 0.8333, 0.5, 0.4302], ["Ga", 0.0, 0.8333, 0.4302], ["Ga", 1.0, 0.3333, 0.4302], ["N", 0.0, 0.5, 0.4166], ["N", 0.1667, 0.8333, 0.4166], ["N", 0.0, 0.0, 0.4166], ["N", 0.1667, 0.3333, 0.4166], ["N", 0.3333, 0.6667, 0.4166], ["N", 0.3333, 0.1667, 0.4166], ["N", 0.5, 0.5, 0.4166], ["N", 0.6667, 0.8333, 0.4166], ["N", 0.5, 0.0, 0.4166], ["N", 0.6667, 0.3333, 0.4166], ["N", 0.8333, 0.6667, 0.4166], ["N", 0.8333, 0.1667, 0.4166], ["Ga", 0.0, 0.5, 0.3751], ["Ga", 0.1667, 0.8333, 0.3751], ["Ga", 0.0, 0.0, 0.3751], ["Ga", 0.1667, 0.3333, 0.3751], ["Ga", 0.3333, 0.6667, 0.3751], ["Ga", 0.3333, 0.1667, 0.3751], ["Ga", 0.5, 0.5, 0.3751], ["Ga", 0.6667, 0.8333, 0.3751], ["Ga", 0.5, 0.0, 0.3751], ["Ga", 0.6667, 0.3333, 0.3751], ["Ga", 0.8333, 0.6667, 0.3751], ["Ga", 0.8333, 0.1667, 0.3751], ["N", 0.1667, 0.6667, 0.3615], ["N", 0.3333, 1.0, 0.3615], ["N", 0.1667, 0.1667, 0.3615], ["N", 0.3333, 0.5, 0.3615], ["N", 0.5, 0.8333, 0.3615], ["N", 0.5, 0.3333, 0.3615], ["N", 0.6667, 0.6667, 0.3615], ["N", 0.8333, 1.0, 0.3615], ["N", 0.6667, 0.1667, 0.3615], ["N", 0.8333, 0.5, 0.3615], ["N", 0.0, 0.8333, 0.3615], ["N", 1.0, 0.3333, 0.3615], ["H", 0.3333, 1.0, 0.3398], ["H", 0.1667, 0.1667, 0.3398], ["H", 0.3333, 0.5, 0.3398], ["H", 0.5, 0.8333, 0.3398], ["H", 0.6667, 0.6667, 0.3398], ["H", 0.6667, 0.1667, 0.3398], ["H", 0.8333, 0.5, 0.3398], ["H", 0.0, 0.8333, 0.3398], ["H", 1.0, 0.3333, 0.3398], ["Ga", 0.9954, 0.4979, 0.9998], ["Ga", 0.1602, 0.8237, 0.9999], ["Ga", 0.994, 0.9933, 0.0054], ["Ga", 0.1774, 0.3368, 0.0006], ["Ga", 0.333, 0.6711, 0.0014], ["Ga", 0.3197, 0.1477, 0.9948], ["Ga", 0.4903, 0.4863, 0.0023], ["Ga", 0.6622, 0.8283, 0.9997], ["Ga", 0.5014, 0.0058, 0.0033], ["Ga", 0.6544, 0.3159, 0.9955], ["Ga", 0.8249, 0.6587, 0.9973], ["Ga", 0.8312, 0.1709, 0.0015], ["N", 0.1609, 0.6591, 0.0146], ["N", 0.3232, 0.9895, 0.0141], ["N", 0.1626, 0.1606, 0.0127], ["N", 0.3361, 0.5061, 0.0151], ["N", 0.5018, 0.837, 0.014], ["N", 0.486, 0.3171, 0.012], ["N", 0.6589, 0.6582, 0.0128], ["N", 0.8301, 0.9999, 0.0132], ["N", 0.6698, 0.1696, 0.0167], ["N", 0.8277, 0.4941, 0.0117], ["N", 0.9928, 0.8264, 0.0135], ["N", 0.0079, 0.336, 0.0127], ["Ga", 0.1655, 0.6654, 0.0553], ["Ga", 0.3313, 0.999, 0.0548], ["Ga", 0.1684, 0.1668, 0.0549], ["Ga", 0.3342, 0.5016, 0.0559], ["Ga", 0.5004, 0.8342, 0.0552], ["Ga", 0.4985, 0.3295, 0.0539], ["Ga", 0.666, 0.6653, 0.0546], ["Ga", 0.8319, 0.0005, 0.0554], ["Ga", 0.6671, 0.1684, 0.0563], ["Ga", 0.8319, 0.4986, 0.0536], ["Ga", 0.9992, 0.8308, 0.0552], ["Ga", 0.0017, 0.3349, 0.0547], ["N", 0.0, 0.5, 0.0687], ["N", 0.1667, 0.8333, 0.0687], ["N", 0.0, 0.0, 0.0687], ["N", 0.1667, 0.3333, 0.0687], ["N", 0.3333, 0.6667, 0.0687], ["N", 0.3333, 0.1667, 0.0687], ["N", 0.5, 0.5, 0.0687], ["N", 0.6667, 0.8333, 0.0687], ["N", 0.5, 0.0, 0.0687], ["N", 0.6667, 0.3333, 0.0687], ["N", 0.8333, 0.6667, 0.0687], ["N", 0.8333, 0.1667, 0.0687], ["Ga", 0.0, 0.5, 0.1103], ["Ga", 0.1667, 0.8333, 0.1103], ["Ga", 0.0, 0.0, 0.1103], ["Ga", 0.1667, 0.3333, 0.1103], ["Ga", 0.3333, 0.6667, 0.1103], ["Ga", 0.3333, 0.1667, 0.1103], ["Ga", 0.5, 0.5, 0.1103], ["Ga", 0.6667, 0.8333, 0.1103], ["Ga", 0.5, 0.0, 0.1103], ["Ga", 0.6667, 0.3333, 0.1103], ["Ga", 0.8333, 0.6667, 0.1103], ["Ga", 0.8333, 0.1667, 0.1103], ["N", 0.1667, 0.6667, 0.1239], ["N", 0.3333, 1.0, 0.1239], ["N", 0.1667, 0.1667, 0.1239], ["N", 0.3333, 0.5, 0.1239], ["N", 0.5, 0.8333, 0.1239], ["N", 0.5, 0.3333, 0.1239], ["N", 0.6667, 0.6667, 0.1239], ["N", 0.8333, 1.0, 0.1239], ["N", 0.6667, 0.1667, 0.1239], ["N", 0.8333, 0.5, 0.1239], ["N", 0.0, 0.8333, 0.1239], ["N", 1.0, 0.3333, 0.1239], ["Ga", 0.1667, 0.6667, 0.1654], ["Ga", 0.3333, 1.0, 0.1654], ["Ga", 0.1667, 0.1667, 0.1654], ["Ga", 0.3333, 0.5, 0.1654], ["Ga", 0.5, 0.8333, 0.1654], ["Ga", 0.5, 0.3333, 0.1654], ["Ga", 0.6667, 0.6667, 0.1654], ["Ga", 0.8333, 1.0, 0.1654], ["Ga", 0.6667, 0.1667, 0.1654], ["Ga", 0.8333, 0.5, 0.1654], ["Ga", 0.0, 0.8333, 0.1654], ["Ga", 1.0, 0.3333, 0.1654], ["N", 0.0, 0.5, 0.179], ["N", 0.1667, 0.8333, 0.179], ["N", 0.0, 0.0, 0.179], ["N", 0.1667, 0.3333, 0.179], ["N", 0.3333, 0.6667, 0.179], ["N", 0.3333, 0.1667, 0.179], ["N", 0.5, 0.5, 0.179], ["N", 0.6667, 0.8333, 0.179], ["N", 0.5, 0.0, 0.179], ["N", 0.6667, 0.3333, 0.179], ["N", 0.8333, 0.6667, 0.179], ["N", 0.8333, 0.1667, 0.179], ["Ga", 0.0, 0.5, 0.2205], ["Ga", 0.1667, 0.8333, 0.2205], ["Ga", 0.0, 0.0, 0.2205], ["Ga", 0.1667, 0.3333, 0.2205], ["Ga", 0.3333, 0.6667, 0.2205], ["Ga", 0.3333, 0.1667, 0.2205], ["Ga", 0.5, 0.5, 0.2205], ["Ga", 0.6667, 0.8333, 0.2205], ["Ga", 0.5, 0.0, 0.2205], ["Ga", 0.6667, 0.3333, 0.2205], ["Ga", 0.8333, 0.6667, 0.2205], ["Ga", 0.8333, 0.1667, 0.2205], ["N", 0.1667, 0.6667, 0.2341], ["N", 0.3333, 1.0, 0.2341], ["N", 0.1667, 0.1667, 0.2341], ["N", 0.3333, 0.5, 0.2341], ["N", 0.5, 0.8333, 0.2341], ["N", 0.5, 0.3333, 0.2341], ["N", 0.6667, 0.6667, 0.2341], ["N", 0.8333, 1.0, 0.2341], ["N", 0.6667, 0.1667, 0.2341], ["N", 0.8333, 0.5, 0.2341], ["N", 0.0, 0.8333, 0.2341], ["N", 1.0, 0.3333, 0.2341], ["H", 0.3333, 1.0, 0.2558], ["H", 0.1667, 0.1667, 0.2558], ["H", 0.3333, 0.5, 0.2558], ["H", 0.5, 0.8333, 0.2558], ["H", 0.6667, 0.6667, 0.2558], ["H", 0.6667, 0.1667, 0.2558], ["H", 0.8333, 0.5, 0.2558], ["H", 0.0, 0.8333, 0.2558], ["H", 1.0, 0.3333, 0.2558], ["O", 0.4288, 0.0654, 0.8701], ["O", 0.2422, 0.1078, 0.6369], ["O", 0.9695, 0.4956, 0.9523], ["O", 0.814, 0.2332, 0.9667], ["Si", 0.5321, 0.5029, 0.7362], ["Si", 0.21, 0.3404, 0.938], ["Si", 0.3671, 0.5508, 0.8528], ["Si", 0.271, 0.2621, 0.6533], ["O", 0.9757, 0.5112, 0.8277], ["N", 0.6337, 0.5058, 0.6581], ["N", 0.1032, 0.7347, 0.7287], ["Si", 0.0952, 0.6844, 0.8272], ["Si", 0.0461, 0.7712, 0.6937], ["N", 0.626, 0.6711, 0.7225], ["O", 0.1609, 0.1927, 0.9235], ["O", 0.8799, 0.9008, 0.7319], ["Si", 0.5112, 0.8361, 0.6466], ["Si", 0.685, 0.7213, 0.8743], ["O", 0.4095, 0.2872, 0.8762], ["N", 0.2782, 0.0708, 0.9562], ["O", 0.5076, 0.2141, 0.9234], ["O", 0.7981, 0.6971, 0.8556], ["O", 0.1758, 0.8383, 0.633], ["O", 0.2123, 0.0198, 0.8994], ["O", 0.6799, 0.8493, 0.9623], ["Si", 0.57, 0.3815, 0.7911], ["O", 0.8402, 0.6437, 0.7475], ["O", 0.9643, 0.6954, 0.9176], ["N", 0.492, 0.7314, 0.92], ["O", 0.506, 0.8555, 0.7977], ["Si", 0.1447, 0.6191, 0.8821], ["O", 0.6872, 0.8527, 0.8581], ["O", 0.2813, 0.3857, 0.8445], ["O", 0.3514, 0.8064, 0.7226], ["N", 0.8429, 0.27, 0.9099], ["O", 0.5735, 0.4979, 0.7692], ["O", 0.4884, 0.7747, 0.679], ["N", 0.9502, 0.117, 0.6262], ["O", 0.3893, 0.2818, 0.6758], ["Si", 0.88, 0.768, 0.9308], ["O", 0.3673, 0.9992, 0.6688], ["O", 0.9239, 0.9498, 0.8319], ["Si", 0.8068, 0.7324, 0.7241], ["O", 0.1107, 0.3705, 0.7578], ["N", 0.4084, 0.0616, 0.7268], ["O", 0.8407, 0.2086, 0.6652], ["O", 0.978, 0.5014, 0.884], ["Si", 0.5656, 0.3766, 0.681], ["O", 0.066, 0.3337, 0.9473], ["N", 0.1962, 0.675, 0.9162], ["O", 0.8161, 0.6971, 0.9607], ["O", 0.1122, 0.7619, 0.9639], ["Si", 0.5868, 0.135, 0.859], ["O", 0.4823, 0.3624, 0.82], ["O", 0.7575, 0.002, 0.9196], ["O", 0.1478, 0.7314, 0.8601], ["Si", 0.6201, 0.7851, 0.6975], ["O", 0.067, 0.5477, 0.6309], ["N", 0.6036, 0.2335, 0.6798], ["N", 0.0265, 0.7793, 0.8164], ["O", 0.5704, 0.0999, 0.8256], ["O", 0.7285, 0.4241, 0.7998], ["Si", 0.259, 0.494, 0.7467], ["O", 0.2892, 0.3597, 0.9682], ["O", 0.5278, 0.4794, 0.9268], ["O", 0.1356, 0.2627, 0.6655], ["Si", 0.7676, 0.6675, 0.6635], ["Si", 0.8865, 0.4503, 0.799], ["Si", 0.9607, 0.1607, 0.6612], ["O", 0.5685, 0.4064, 0.7154], ["Si", 0.3584, 0.2963, 0.8434], ["O", 0.4866, 0.2386, 0.7735], ["O", 0.7325, 0.305, 0.6301], ["O", 0.0001, 0.9333, 0.9369], ["Si", 0.4606, 0.0884, 0.7639], ["Si", 0.1759, 0.6915, 0.6448], ["N", 0.5104, 0.5897, 0.8748], ["Si", 0.462, 0.564, 0.9102], ["Si", 0.9223, 0.8048, 0.8345], ["N", 0.5827, 0.0132, 0.6382], ["O", 0.5269, 0.112, 0.9715], ["O", 0.5786, 0.7635, 0.6279], ["O", 0.9253, 0.4384, 0.7341], ["O", 0.65, 0.4031, 0.9628], ["O", 0.4125, 0.9293, 0.9317], ["N", 0.1092, 0.9336, 0.6834], ["Si", 0.3598, 0.76, 0.9326], ["Si", 0.2153, 0.9699, 0.6572], ["O", 0.3275, 0.6939, 0.964], ["N", 0.7461, 0.76, 0.9096], ["Si", 0.6022, 0.3838, 0.9301], ["Si", 0.8166, 0.3854, 0.8896], ["Si", 0.2107, 0.6781, 0.7098], ["O", 0.9342, 0.0693, 0.6896], ["O", 0.3342, 0.6193, 0.7695], ["Si", 0.8513, 0.0249, 0.7192], ["O", 0.2513, 0.125, 0.8432], ["Si", 0.6116, 0.0195, 0.802], ["Si", 0.4281, 0.0752, 0.9438], ["O", 0.3383, 0.7356, 0.6343], ["O", 0.3648, 0.4432, 0.7361], ["Si", 0.2859, 0.889, 0.7409], ["O", 0.6081, 0.0905, 0.7719], ["O", 0.3232, 0.3659, 0.6258], ["N", 0.3174, 0.9395, 0.7738], ["N", 0.142, 0.692, 0.6791], ["Si", 0.9185, 0.3275, 0.9424], ["O", 0.2955, 0.4629, 0.9156], ["O", 0.2133, 0.5395, 0.717], ["O", 0.8849, 0.1105, 0.868], ["Si", 0.1614, 0.0499, 0.93], ["Si", 0.9457, 0.3176, 0.7526], ["Si", 0.9566, 0.5948, 0.7461], ["O", 0.8646, 0.7244, 0.6351], ["Si", 0.3167, 0.1139, 0.8742], ["Si", 0.6899, 0.1866, 0.6538], ["O", 0.2299, 0.6983, 0.8107], ["Si", 0.8112, 0.9928, 0.8429], ["O", 0.2527, 0.5751, 0.869], ["O", 0.8808, 0.3139, 0.7839], ["O", 0.8835, 0.1628, 0.7381], ["Si", 0.4594, 0.1014, 0.6941], ["Si", 0.3688, 0.704, 0.7998], ["N", 0.8685, 0.6848, 0.6942], ["O", 0.7339, 0.4447, 0.9082], ["Si", 0.6654, 0.8388, 0.9286], ["O", 0.7107, 0.2994, 0.8633], ["O", 0.6843, 0.9393, 0.7121], ["O", 0.4191, 0.63, 0.823], ["O", 0.6389, 0.0512, 0.8785], ["O", 0.7255, 0.7872, 0.6732], ["O", 0.9897, 0.5806, 0.7783], ["Si", 0.063, 0.6593, 0.9375], ["O", 0.7571, 0.0363, 0.8149], ["Si", 0.787, 0.11, 0.8945]]}, "definitions": "The barrier for holes is the channel's valence edge less the insulator's, and that for electrons is the insulator's conduction edge less the channel's. By our own rule, the glass's valence edge passes over one filled level for every 20 anions, which in oxides usually puts it 0.2 to 0.7 eV under the highest, and with nitrogen can put it further. Its conduction edge passes over up to as many empty levels that are spread over fewer than ten atoms.", "run_times": ["r²SCAN and HSE06 on the channel's crystal (4 atoms): 11 s on 16 vCPUs (Intel Xeon).", "melt, quench and vibrations of the glass with PET-MAD, 6 runs (121 atoms): 1,526 to 1,768 s each on 4 vCPUs (Intel Xeon).", "r²SCAN relaxation of the glass in the DFT code, 6 runs (121 atoms): 119 to 493 s each on 16 vCPUs (AMD EPYC, Intel Xeon).", "levels of the glass in the DFT code, once with HSE06 and twice with dielectric-dependent PBE0, 6 runs (121 atoms): 172 to 542 s each on 16 vCPUs (AMD EPYC, Intel Xeon).", "melt and quench of the insulator on the channel with PET-MAD, 10 runs (303 atoms): 851 to 1,720 s each on 16 vCPUs (AMD EPYC, Intel Xeon).", "r²SCAN relaxation of the stack in the DFT code, 10 runs (393 atoms): 358 to 1,155 s each on 16 vCPUs (AMD EPYC, Intel Xeon)."]}